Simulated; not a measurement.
{"formula": "Ti3Rh4Zn", "space_group": "P4/mmm", "property": "electric field gradients and quadrupole couplings", "method": {"name": "r²SCAN", "program": "dft", "known_error": "In our tests on 74 crystals, 83 quadrupole couplings of various elements lay typically 10% from the measured ones, and within 25% four times in five, though small ones can be far off."}, "notes": ["The gradients are for atoms at rest. Vzz is the tensor's principal value of largest size. A coupling is the size of eQVzz/h, for the isotope's tabulated quadrupole moment Q (Stone, IAEA, INDC(NDS)-0833, 2021). A site's number counts its element's sites in the structure's order."], "caution": "Some of these results are doubtful; see the notes after them.", "structure": {"cell": {"a": 4.374, "c": 5.992}, "sites": [["Ti", "1a", 0, 0, 0], ["Ti", "1b", 0, 0, 0.5], ["Ti", "1c", 0.5, 0.5, 0], ["Rh", "4i", 0, 0.5, 0.2469], ["Zn", "1d", 0.5, 0.5, 0.5]], "relaxed_in": "r²SCAN", "starting_structure": "a calculated one from the Alexandria database"}, "values": {"sites": {"Ti1": {"Vzz_1e21_V_per_m2": -0.23, "asymmetry": 0.0, "isotope": "49Ti", "quadrupole_coupling_size_MHz": 1.37, "highest_NQR_line_MHz": 0.293}, "Ti2": {"Vzz_1e21_V_per_m2": -2.12, "asymmetry": 0.0, "isotope": "49Ti", "quadrupole_coupling_size_MHz": 12.6, "highest_NQR_line_MHz": 2.71}, "Ti3": {"Vzz_1e21_V_per_m2": 2.34, "asymmetry": 0.0, "isotope": "49Ti", "quadrupole_coupling_size_MHz": 14.0, "highest_NQR_line_MHz": 2.99}, "Rh": {"Vzz_1e21_V_per_m2": 3.66, "asymmetry": 0.11}, "Zn": {"Vzz_1e21_V_per_m2": 0.46, "asymmetry": 0.0, "Vzz_axis": "along c", "isotope": "67Zn", "quadrupole_coupling_size_MHz": 1.36, "highest_NQR_line_MHz": 0.407}}}, "ground_state": {"method": "r²SCAN", "program": "dft", "energy_above_hull_meV_per_atom": 33, "magnetic_order": "none"}, "notes_on_the_results": {"notes": ["At Ti1, Ti2, Ti3 and Rh, a coarser mesh of k-points may change the gradient by up to a quarter, or by 0.04 × 10²¹ V/m² where it is small."]}, "run_times": {"this_property": ["r²SCAN single point with electric field gradients (8 atoms, 3,380 k-points): 16 s on 16 vCPUs (AMD EPYC).", "r²SCAN single point with electric field gradients (8 atoms, 1,694 k-points): 30 s on 4 vCPUs (AMD EPYC).", "Together these used 6.3 vCPU-minutes."]}}